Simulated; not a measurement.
{"formula": "Hf2Ni2Rh4B", "space_group": "I4/mmm", "property": "magnetic moments under pressure", "method": {"name": "r²SCAN, from cells of slightly less and more volume with the shape and atoms relaxed, at 0 K", "program": "dft", "known_error": "In our tests of r²SCAN on three strongly magnetic metals, the net moment's fall with pressure was within 12% of the measured one in two of them, but three times too small in YFe₂, and in 29 crystals whose d ln m/d ln V was 1 or more, another meta-GGA found no magnetic order in half, and typically differed by a factor of two in the rest."}, "notes": ["The values leave out spin–orbit coupling."], "caution": "The crystal's structure or ground state is in some doubt; see the notes after the results.", "values": {"log_moment_slope_with_log_volume": 2.36, "hydrostatic_bulk_modulus_GPa": 230}, "structure": {"cell": {"a": 5.646, "c": 7.597}, "sites": [["Hf", "4d", 0, 0.5, 0.25], ["Ni", "4e", 0, 0, 0.2582], ["Rh", "8h", 0.2566, 0.2566, 0], ["B", "2a", 0, 0, 0]], "relaxed_in": "r²SCAN", "starting_structure": "a calculated one from the Alexandria database"}, "ground_state": {"method": "r²SCAN", "program": "dft", "energy_above_hull_meV_per_atom": 0, "magnetic_order": "ferromagnetic"}, "notes_on_the_results": {"notes": ["With 2% less and more volume (steps of 0.02 in ln V), and the shape and atoms relaxed, in the same magnetic order, the pressure changes by +4.81 and −4.39 GPa, which is a bulk modulus of 230 GPa. Each 1% of volume changes a by 0.33% and c by 0.33%.", "The integral of the spin density's size, which is 0.09 μB per atom, changes by −4.88% when squeezed and by +4.56% when stretched, so d ln m/d ln V is 2.36. The net moment changes by −0.014 and +0.012 μB per formula unit.", "The remaining notes are on the crystal's structure and ground state.", "DFT often gives a metal weak moments that the real one lacks, so this one's may not be real."]}, "run_times": {"this_property": ["r²SCAN relaxation in a fixed cell, 5 runs (9 atoms, 9×9×9 k-mesh, spin-polarised): from 13 s (1 step) to 29 s (4 steps) on 16 vCPUs, summing to 91 s."]}}